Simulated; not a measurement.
{"formula": "Ag2B2SeS3", "space_group": "C2", "property": "piezoelectric response", "method": {"name": "r²SCAN, from the Berry phases and stresses of strained cells, the Born charges and the vibrations at Γ, at 0 K", "program": "dft", "known_error": "In our tests of r²SCAN on three crystals like wurtzite, d₃₃ was 2 to 20% from the measured one, and a soft crystal's coefficients, or those whose electrons' and atoms' parts largely cancel, can be much further off."}, "notes": ["The coefficients are the independent ones of one domain, in Voigt's notation, with x along a and y in the plane of a and b. e is for a held strain, and d for a free crystal.", "The remaining notes are on the crystal's structure and ground state.", "r²SCAN puts Cu's and Ag's filled d levels too high, so such a compound's gap is typically 0.6 to 1.1 eV too narrow, and can close."], "caution": "Some of these results are doubtful; see the notes after them.", "structure": {"cell": {"a": 10.075, "b": 5.472, "c": 5.699, "beta": 121.21}, "sites": [["Ag", "4c", 0.1391, 0, 0.8991], ["B", "4c", 0.1289, 0.463, 0.3893], ["Se", "2a", 0, 0.6348, 0], ["S", "2b", 0, 0.296, 0.5], ["S", "4c", 0.2593, 0.2235, 0.3529]], "relaxed_in": "r²SCAN", "starting_structure": "a guess, made by putting other elements into a known structure and scaling its cell"}, "values": {"largest_longitudinal_e_C_per_m2": 0.26, "largest_longitudinal_d_pC_per_N": 6.6, "largest_shear_d_pC_per_N": null, "size_of_hydrostatic_d_pC_per_N": 1.6, "largest_longitudinal_g_mV_m_per_N": 69.9, "largest_thickness_coupling_k2_percent": 0.6, "largest_shear_thickness_coupling_k2_percent": null, "largest_clamped_film_e31f_C_per_m2": 0.43, "largest_harvesting_figure_GPa": 2.0, "e_C_per_m2": {"e14": -0.13, "e16": -0.17, "e21": -0.32, "e22": -0.01, "e23": 0.27, "e25": 0.05, "e34": 0.2, "e36": 0.16}, "d_pC_per_N": null, "elastic_constants_GPa": {"C11": 101, "C12": 70.5, "C13": 75.6, "C22": 141, "C23": 78.8, "C33": 149, "C44": 25.2, "C55": 25.6, "C66": 30.7, "C15": -10.4, "C25": 2.0, "C35": -3.4, "C46": -10.1}}, "ground_state": {"method": "r²SCAN", "program": "dft", "energy_above_hull_meV_per_atom": 83, "magnetic_order": "none"}, "notes_on_the_results": {"notes": ["Strain coefficients, for a free crystal, as calculated but too unsure to count: d₁₄ = −8.3, d₁₆ = −8.2, d₂₁ = −7.8, d₂₂ = 0.9, d₂₃ = 5.3, d₂₅ = −0.5, d₃₄ = 11.5 and d₃₆ = 8.9 pC/N.", "The longitudinal e is largest in size along (x, y, z) = (0.05, 0.57, 0.82), at +0.26 C/m². Of that, −0.50 comes from the electrons with the atoms held, and +0.76 from the atoms' shifts.", "A plate's most nearly longitudinal thickness vibration has a coupling k² of up to 0.6%, with the plate's normal along (x, y, z) = (0.85, 0.52, 0.02). Along it, the static permittivity with the cell held is 9.5, and the stiffness against stretching is 115 GPa. A shear thickness vibration's k² is too unsure to count as a result, since a small error in the forces would change it by more than a quarter.", "In a film that its substrate holds in the plane, the transverse coefficient e₃₁,f, which is the charge on its faces for a stretch in the plane, is up to 0.43 C/m² in size, with the film's normal along (x, y, z) = (−0.21, 0.40, 0.89). With that normal, e₃₁,f is −0.43 C/m² for a stretch along (x, y, z) = (−0.57, 0.69, −0.45), against −0.02 for one across that. Of the −0.43, +0.64 comes from the electrons with the atoms held, and −1.07 from the atoms' shifts. The harvesting figure e₃₁,f²/ε is up to 2.0 GPa, with the normal along (x, y, z) = (−0.21, 0.40, 0.89), where the film's relative permittivity is 10.6.", "The strain coefficients d are too unsure to count one by one, since together they would change by more than a quarter with C₁₁, C₂₂, … C₆₆ each 1 GPa stiffer and the vibrations stiffer by their likely error. Most of that change comes from the vibrations, the lowest of which is at 38 cm⁻¹. So stiffened, the largest shear coefficient would be 12.9 pC/N. The largest longitudinal d is less sensitive, and is 6.6 pC/N in size, with the field along (x, y, z) = (0.00, 0.59, 0.81). A plate's largest voltage coefficient g is less sensitive, and is 69.9 mV m/N in size, with the field along (x, y, z) = (0.00, 0.60, 0.80). The hydrostatic coefficient, which is the polarisation that an equal pressure on all sides gives, is less sensitive, and is 1.6 pC/N in size. For a field along the polar axis, in whichever sense gives the larger result, the least of the three principal strain coefficients is −5.3 pC/N.", "Those oversensitive figures came out as follows: the shear k² 5.0% and the largest shear coefficient 18.4 pC/N."]}, "run_times": {"this_property": ["r²SCAN DFPT Γ-point phonons, permittivity and Born charges with their ground state (8 atoms, 120 k-points, further k-points of its own for the field's response): 37 s on 16 vCPUs (AMD EPYC).", "r²SCAN single point with Berry-phase polarisation, 9 runs (8 atoms, 5×5×5 k-mesh): 17 to 28 s each on 4 vCPUs (AMD EPYC), summing to 3.1 min.", "Together these used 22 vCPU-minutes."]}}